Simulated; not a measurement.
{"formula": "La3YNi2", "space_group": "C2/m", "property": "relaxed structure and formation energy", "method": {"name": "r²SCAN", "program": "dft", "known_error": "On alloys and other crystals with few anions or none in our tests, it missed measured formation enthalpies by 0.05 eV per atom and volumes by 1.5% on average. Its competing phases and elements may have used any of our builds. Put on one zero, their energies agreed within 0.13 meV per atom in nine of ten, but about one magnetic run in fifty ended in another state."}, "notes": ["A learned potential took the relaxation's first steps, and DFT finished it. No distortion of lower symmetry was looked for, except any that an order of spins or orbitals brings, so the crystal may be unstable against one.", "The hull is built from a list of measured and predicted phases of these elements, in the same method. Most of those were relaxed by a learned potential and then loosely by DFT, which in a few left the potential's cell as it was.", "In our tests the cohesive energies of 22 transition metals missed by 0.4 eV per atom on average, and a compound carries its elements' errors in proportion.", "The states at the Fermi level are averaged over about 0.1 eV.", "A label such as La1 counts that element's sites, in the structure's order.", "The formation energy is relative to double hcp La, hcp Y (ferromagnetic in r²SCAN, unlike the real metal; the moments lower that metal by about 40 meV per Y atom) and ferromagnetic fcc Ni.", "Our list of phases has no other structure of this formula, so none was compared."], "caution": "Some of these results are doubtful; see the notes after them.", "structure": {"cell": {"a": 16.721, "b": 4.059, "c": 12.078, "beta": 125.42}, "sites": [["La", "4i", 0.0863, 0, 0.4561], ["La", "4i", 0.092, 0, 0.94], ["La", "4i", 0.3451, 0, 0.7433], ["Y", "4i", 0.3385, 0, 0.2441], ["Ni", "4i", 0.2661, 0, 0.4375], ["Ni", "4i", 0.2669, 0, 0.9488]], "relaxed_in": "r²SCAN", "before_relaxation": {"source": "a calculated one from the Alexandria database", "space_group": "C2/m", "cell": {"a": 16.667, "b": 4.045, "c": 12.009, "beta": 124.85}, "sites": [["La", "4i", 0.0845, 0, 0.4517], ["La", "4i", 0.0881, 0, 0.9397], ["La", "4i", 0.3454, 0, 0.7479], ["Y", "4i", 0.3403, 0, 0.2464], ["Ni", "4i", 0.2671, 0, 0.4406], ["Ni", "4i", 0.2677, 0, 0.9489]]}}, "values": {"formation_energy_eV_per_atom": -0.211, "energy_above_hull_meV_per_atom": 25, "cohesive_energy_eV_per_atom": 4.41, "band_gap_eV": 0.0, "states_at_fermi_level_per_eV_per_atom": 0.89, "unenhanced_sommerfeld_coefficient_mJ_per_K2_per_mol_of_atoms": 2.09, "density_g_per_cm3": 6.19, "volume_Å3_per_atom": 27.84, "magnetic_order": "ferromagnetic", "kind_of_order_is_decided_in_this_method": false, "net_moment_μB_per_formula_unit": 0.37, "dimensions_of_bonding": 3, "is_polar": false, "nearest_neighbours_Å": {"Ni–Ni": 2.6, "La–Ni": 2.76, "Y–Ni": 2.81}, "neighbours": {"La1": "3 Ni (2 at 2.86 and 1 at 3.14 Å), 5 La at 3.61 to 3.90 Å and 2 Y at 3.68 Å", "La2": "3 Ni (2 at 2.80 and 1 at 2.87 Å), 3 Y (1 at 3.60 and 2 at 3.66 Å) and 5 La (3 at 3.90 and 2 at 3.93 Å)", "La3": "4 Ni (2 at 2.76, 1 at 3.12 and 1 at 3.41 Å, the nearest two 95° apart), 7 La at 3.65 to 3.93 Å and 2 Y at 3.76 Å", "Y": "4 Ni (2 at 2.81, 1 at 3.03 and 1 at 3.19 Å) and 7 La at 3.60 to 3.76 Å", "Ni1": "2 Ni at 2.76 Å, 6 La at 2.76 to 3.14 Å and 1 Y at 3.19 Å", "Ni2": "2 Ni at 2.60 Å, 4 La (2 at 2.80, 1 at 2.87 and 1 at 3.41 Å) and 3 Y (2 at 2.81 and 1 at 3.03 Å)"}, "lowest_mixture_of_other_formulas": [{"formula": "La3Ni", "space_group": "Pnma", "share_of_atoms": 0.667, "formation_energy_eV_per_atom": -0.167, "structure_is_from": "the Materials Project"}, {"formula": "YNi", "space_group": "Pnma", "share_of_atoms": 0.333, "formation_energy_eV_per_atom": -0.374, "structure_is_from": "the Materials Project"}], "energy_above_that_mixture_meV_per_atom": 25}, "notes_on_the_results": {"notes": ["The relaxed crystal is itself among the listed phases, one from Alexandria.", "The magnetic order is undecided, since the lowest states are too close to rank with confidence. DFT often gives a metal weak moments that the real one lacks, so this one's may not be real."]}, "run_times": {"relaxation_and_ground_state": ["The learned potential PET-OMat, first guess at the structure, which DFT may not use (12 atoms): 10 s on 4 vCPUs (AMD EPYC).", "r²SCAN single point, 2 runs (12 atoms): 23 s (108 k-points, light settings) and 37 s (36 k-points, spin-polarised) on 4 vCPUs (AMD EPYC).", "r²SCAN single point, 12 runs (12 atoms): from 16 s (288 k-points) to 1.7 min (108 k-points, spin-polarised, light settings) on 16 vCPUs (AMD EPYC), summing to 8.7 min.", "r²SCAN relaxation, 2 runs (12 atoms): 37 s (288 k-points, 6 steps) and 2.6 min (144 k-points, spin-polarised, 8 steps) on 16 vCPUs (AMD EPYC).", "r²SCAN single point with band energies (12 atoms, 288 k-points, bands at 232 k-points, spin-polarised): 1.9 min on 16 vCPUs (AMD EPYC).", "Together these used 3.8 vCPU-hours."]}}